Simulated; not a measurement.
{"formula": "Ba4SrZn", "space_group": "P4/mmm", "property": "electric field gradients and quadrupole couplings", "method": {"name": "r²SCAN", "program": "dft", "known_error": "These runs use the DFT code's usual PAW data, as the ground state did."}, "notes": ["The gradients are for atoms at rest. Vzz is the tensor's principal value of largest size. A coupling is the size of eQVzz/h, for the isotope's tabulated quadrupole moment Q (Stone, IAEA, INDC(NDS)-0833, 2021). A site's number counts its element's sites in the structure's order.", "The gradients are those of the magnetic state, whose order, uneven filling of the orbitals or slight distortion can give a site a gradient or an asymmetry that the structure's symmetry forbids. Where it makes a site's atoms differ, the largest is given. An NQR line leaves out the hyperfine field of that order, which would split it.", "The remaining notes are on the crystal's structure and ground state.", "r²SCAN can give a metal moments that are too large, or that the real one lacks, and can choose the wrong order."], "caution": "Some of these results are doubtful; see the notes after them.", "values": {"sites": {"Ba1": {"Vzz_1e21_V_per_m2": -0.53, "asymmetry": 0.0, "isotope": "137Ba", "quadrupole_coupling_size_MHz": 3.02, "highest_NQR_line_MHz": 1.51}, "Ba2": {"Vzz_1e21_V_per_m2": -5.97, "asymmetry": 0.0, "isotope": "137Ba", "quadrupole_coupling_size_MHz": 34.1, "highest_NQR_line_MHz": 17.0}, "Sr": {"Vzz_1e21_V_per_m2": -2.33, "asymmetry": 0.0, "isotope": "87Sr", "quadrupole_coupling_size_MHz": 17.2, "highest_NQR_line_MHz": 2.86}, "Zn": {"Vzz_1e21_V_per_m2": 1.79, "asymmetry": 0.0, "Vzz_axis": "along c", "isotope": "67Zn", "quadrupole_coupling_size_MHz": 5.29, "highest_NQR_line_MHz": 1.59}}}, "structure": {"cell": {"a": 4.217, "c": 18.087}, "sites": [["Ba", "2g", 0, 0, 0.395], ["Ba", "2h", 0.5, 0.5, 0.1896], ["Sr", "1a", 0, 0, 0], ["Zn", "1d", 0.5, 0.5, 0.5]], "relaxed_in": "r²SCAN", "starting_structure": "a calculated one from the Alexandria database"}, "ground_state": {"method": "r²SCAN", "program": "dft", "energy_above_hull_meV_per_atom": null, "magnetic_order": "antiferromagnetic"}, "notes_on_the_results": {"notes": ["At Ba1, Ba2 and Sr, a coarser mesh of k-points may change the gradient by up to a quarter, or by 0.04 × 10²¹ V/m² where it is small.", "The remaining notes are on the crystal's structure and ground state.", "Relaxing the crystal in its magnetic order failed or led to another order, so its structure is not its own minimum.", "We don't give the energy above the hull, which is in doubt."]}, "run_times": {"this_property": ["r²SCAN single point with electric field gradients (12 atoms, 288 k-points, spin-polarised): 7.3 min on 4 vCPUs (Intel Xeon).", "r²SCAN single point with electric field gradients on a coarser k-mesh as a check (12 atoms, 144 k-points, spin-polarised): 4.1 min on 4 vCPUs (Intel Xeon).", "Together these used 46 vCPU-minutes."]}}